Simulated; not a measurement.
{"material": "amorphous B₀.₆Sm₀.₄O₁.₅ on monolayer WSe₂", "family": "amorphous insulators on monolayer channels", "design": {"channel": "WSe2", "host": "B", "guest": "Sm", "share": 0.4, "nitrogen": 0}, "what": "one periodic stack of amorphous B₀.₆Sm₀.₄O₁.₅ and monolayer WSe₂, with two interfaces", "formula": "Sm22W12B32H8O85Se24", "method": "A stack is periodic, with one perfect trigonal prismatic sheet of 12 formula units between the two faces of a film of the insulator. The film was melted and quenched alone by the learned potential PET-MAD, with every mass set to 25 u, and four hydrogens on each face, which extra anions balance (two H₂O in an oxide). Restraints kept it within 21 Å, the anions apart, and each hydrogen on an anion near its face. That potential, with D3's dispersion, laid the sheet on the film and set the stack's height. Then r²SCAN+rVV10 relaxed its atoms for up to about eight steps at Γ, and r²SCAN at one other k-point lined up the sheet and the film's middle by the potentials at their atoms. The insulator's edges are medians over 6 cells of the glass alone, which PET-MAD quenched and r²SCAN relaxed. They are from PBE0 with 1/ε∞ of exact exchange, in one snapshot of PET-MAD's zero-point and 300 K vibrations. The sheet is cut from the 2H crystal, as r²SCAN+rVV10 relaxes that. Its edges are the free sheet's in HSE06, each moved as spin–orbit coupling moves r²SCAN's. The code is our DFT code, but for the crystal, the spin–orbit shifts and the glass's ε∞, which are VASP's.", "check_against_measurements": {"summary": "This method failed its check, against 20 barriers for holes by photoemission on MoS₂ and WS₂ of one or more layers. A change of insulator was 1.31 eV off (root mean square), where 0.5 was allowed and predicting no change gives 1.28. The values were 1.0 eV off, and the worst, one each of TiO₂ and ZnO, 2.5 eV. Three changes of channel on silica were 0.95 eV off, against 0.57. Six conduction edges by internal photoemission were from 0.4 eV too low to 1.4 eV too high. These figures are from before hydrogen was tethered to the anions in the melt. The channel's gap, which the barrier for electrons subtracts, is unchecked, as are the density, the permittivity and the bonds.", "properties": {}}, "known_limit": "Where our DFT code holds a lanthanide's 4f shell in the core, it uses pslibrary's PAW files with an added f projector. That projector was set by agreement with VASP, so a repeat in VASP isn't wholly independent.", "caveats": ["The barriers rest on the dipoles of the film's faces, which the potential and the assumed amount of hydrogen set, and the standard errors leave that out. The potential feels no long-range field, and nothing keeps a film unpolarised. So a stack's barriers are for the film's middle, between faces whose own can differ by 2 eV. An insulator that is grown on a sheet may meet it quite differently, and its screening of the sheet's gap isn't included.", "A stack has a gap if r²SCAN gives it over 0.3 eV at its one k-point. The others are averaged in, and the mean is unsound if they are the majority.", "The learned potential treated Sm as Y. DFT has Sm with its 4f shell in the core, so the edges leave out any 4f levels.", "By our own rule, a cell is partly crystallised if its cations' strongest Bragg peak is over half a perfect crystal's. Glassy ones have 0.15 to 0.4 of it, and some lie between.", "The hybrid's gaps of these glasses can miss those of real films by about 2 eV either way. Silica's is 9.9 eV against a measured 8.9 (Afanas'ev and Stesmans, 2000).", "The quick quench leaves defects in some films, such as molecules of water, or silicon with under four anions."], "this_stack": {"electron_barrier_ev": 2.24, "hole_barrier_ev": 3.239, "r2scan_gap_at_one_k_point_ev": 2.28}, "mean_of_all_stacks": {"electron_barrier_ev": 2.225, "hole_barrier_ev": 3.255, "percent_with_a_gap": 100.0}, "partly_crystallised": false, "strongest_bragg_peak_of_the_cations": 0.147, "closest_pair_across_without_hydrogen": {"atoms": "Se–O", "angstrom": 3.16}, "hydrogens_on_no_anion": 0, "oxygens_with_two_or_more_hydrogens": 0, "quench_ps": 14.7, "structure_from_learned_potential": {"lattice_angstrom": [[11.424, 0.0, 0.0], [-5.712, 9.894, 0.0], [0.0, 0.0, 26.012]], "sites_fractional": [["W", 0.1633, 0.6616, 0.0627], ["Se", 0.8316, 0.3291, 0.9986], ["Se", 0.8305, 0.3275, 0.1269], ["W", 0.3302, 0.9944, 0.062], ["Se", 0.9968, 0.6615, 0.9989], ["Se", 0.9974, 0.6616, 0.1271], ["W", 0.1624, 0.1606, 0.0627], ["Se", 0.8303, 0.8281, 0.9988], ["Se", 0.8302, 0.828, 0.1269], ["W", 0.3293, 0.4945, 0.0626], ["Se", 0.9966, 0.1612, 0.9987], ["Se", 0.9971, 0.1616, 0.1271], ["W", 0.4967, 0.8286, 0.0624], ["Se", 0.1634, 0.495, 0.9986], ["Se", 0.1637, 0.4952, 0.1268], ["W", 0.4975, 0.3279, 0.0622], ["Se", 0.1628, 0.9943, 0.9985], ["Se", 0.1644, 0.9952, 0.1264], ["W", 0.664, 0.6615, 0.0629], ["Se", 0.3291, 0.327, 0.999], ["Se", 0.3302, 0.3276, 0.1262], ["W", 0.8307, 0.9949, 0.0628], ["Se", 0.4973, 0.6613, 0.999], ["Se", 0.4954, 0.6611, 0.126], ["W", 0.665, 0.1615, 0.062], ["Se", 0.3301, 0.8276, 0.9983], ["Se", 0.3301, 0.8284, 0.1263], ["W", 0.8312, 0.4949, 0.0632], ["Se", 0.4978, 0.1615, 0.9981], ["Se", 0.4982, 0.1613, 0.1249], ["W", 0.9969, 0.828, 0.0629], ["Se", 0.6655, 0.4954, 0.9993], ["Se", 0.6628, 0.4938, 0.1266], ["W", 0.9971, 0.328, 0.0628], ["Se", 0.6644, 0.9943, 0.9983], ["Se", 0.6637, 0.9949, 0.1264], ["Sm", 0.538, 0.3685, 0.2803], ["O", 0.4804, 0.1856, 0.6669], ["Sm", 0.2875, 0.2818, 0.5875], ["O", 0.0596, 0.2433, 0.738], ["O", 0.0433, 0.3859, 0.292], ["B", 0.7648, 0.8665, 0.4237], ["O", 0.8185, 0.7108, 0.7337], ["O", 0.052, 0.6172, 0.6977], ["B", 0.1177, 0.5938, 0.8215], ["B", 0.5467, 0.9052, 0.3769], ["Sm", 0.608, 0.5488, 0.5757], ["B", 0.7035, 0.324, 0.341], ["B", 0.6511, 0.7176, 0.4938], ["O", 0.2831, 0.0465, 0.5718], ["Sm", 0.14, 0.383, 0.4181], ["O", 0.1015, 0.5193, 0.3706], ["O", 0.4811, 0.8566, 0.2461], ["Sm", 0.925, 0.6608, 0.6432], ["B", 0.2082, 0.7435, 0.5771], ["O", 0.7555, 0.7137, 0.6258], ["B", 0.7147, 0.7956, 0.6474], ["O", 0.1044, 0.2904, 0.619], ["O", 0.3093, 0.7514, 0.6116], ["O", 0.9685, 0.1535, 0.2788], ["O", 0.8804, 0.1617, 0.6445], ["B", 0.6785, 0.66, 0.2424], ["O", 0.5111, 0.3276, 0.5969], ["O", 0.9134, 0.9522, 0.7401], ["O", 0.4994, 0.9837, 0.535], ["O", 0.8498, 0.1888, 0.7749], ["O", 0.2002, 0.5337, 0.7194], ["O", 0.6032, 0.7488, 0.678], ["O", 0.2694, 0.1854, 0.6716], ["O", 0.2999, 0.5317, 0.4766], ["O", 0.5525, 0.4174, 0.6822], ["Sm", 0.9798, 0.0324, 0.3381], ["O", 0.392, 0.8236, 0.7095], ["O", 0.3136, 0.1453, 0.437], ["Sm", 0.5433, 0.3057, 0.4236], ["O", 0.3379, 0.9784, 0.3284], ["B", 0.587, 0.1016, 0.5093], ["Sm", 0.013, 0.1059, 0.5001], ["B", 0.8054, 0.4486, 0.5377], ["Sm", 0.5301, 0.0461, 0.2849], ["O", 0.7243, 0.1494, 0.5035], ["O", 0.7928, 0.5118, 0.5802], ["B", 0.0219, 0.8049, 0.2896], ["O", 0.2477, 0.7682, 0.5275], ["O", 0.0175, 0.8637, 0.6881], ["O", 0.5569, 0.5776, 0.3383], ["O", 0.6824, 0.2675, 0.2934], ["O", 0.9447, 0.2721, 0.4691], ["O", 0.9607, 0.3883, 0.7236], ["Sm", 0.429, 0.6479, 0.2933], ["Sm", 0.1893, 0.8246, 0.7396], ["O", 0.7274, 0.8839, 0.8248], ["Sm", 0.6355, 0.7033, 0.7632], ["O", 0.7299, 0.6576, 0.5058], ["O", 0.1596, 0.9636, 0.7912], ["O", 0.9322, 0.8512, 0.2918], ["B", 0.9834, 0.2548, 0.3095], ["O", 0.5743, 0.7246, 0.5307], ["O", 0.7208, 0.5789, 0.253], ["B", 0.1192, 0.5043, 0.3187], ["O", 0.3675, 0.8931, 0.7916], ["B", 0.4664, 0.4707, 0.6814], ["O", 0.2201, 0.6135, 0.294], ["O", 0.8003, 0.8613, 0.3744], ["O", 0.1053, 0.9668, 0.5095], ["O", 0.4016, 0.4456, 0.2531], ["O", 0.0793, 0.6748, 0.8086], ["Sm", 0.9317, 0.0733, 0.8075], ["O", 0.436, 0.5152, 0.7251], ["B", 0.1535, 0.0132, 0.558], ["O", 0.4175, 0.4487, 0.5319], ["O", 0.9559, 0.2241, 0.3622], ["Sm", 0.4149, 0.7643, 0.4831], ["B", 0.7773, 0.5926, 0.472], ["B", 0.4563, 0.5038, 0.3761], ["O", 0.7027, 0.2655, 0.3869], ["Sm", 0.2206, 0.7549, 0.359], ["O", 0.1572, 0.511, 0.8318], ["B", 0.3367, 0.1152, 0.6756], ["B", 0.952, 0.2719, 0.7443], ["B", 0.07, 0.5126, 0.7127], ["O", 0.6901, 0.4378, 0.3461], ["O", 0.6413, 0.0074, 0.3457], ["O", 0.66, 0.5781, 0.8304], ["O", 0.6371, 0.0167, 0.6366], ["B", 0.531, 0.5319, 0.852], ["O", 0.6264, 0.733, 0.2379], ["B", 0.7595, 0.0355, 0.6392], ["O", 0.9253, 0.2037, 0.5551], ["O", 0.5264, 0.1611, 0.4839], ["B", 0.092, 0.9577, 0.8302], ["O", 0.0917, 0.7308, 0.5947], ["O", 0.8334, 0.6425, 0.4278], ["Sm", 0.3042, 0.976, 0.4882], ["O", 0.4494, 0.5569, 0.8232], ["O", 0.5658, 0.9297, 0.4288], ["B", 0.9155, 0.8382, 0.7226], ["O", 0.8361, 0.9816, 0.4519], ["O", 0.6524, 0.7538, 0.4435], ["B", 0.6182, 0.8998, 0.8217], ["O", 0.7486, 0.4642, 0.4903], ["O", 0.4512, 0.1684, 0.2391], ["O", 0.5449, 0.8441, 0.7754], ["O", 0.1466, 0.2416, 0.8321], ["O", 0.4413, 0.7916, 0.3555], ["Sm", 0.249, 0.4227, 0.7812], ["Sm", 0.3728, 0.6516, 0.6664], ["B", 0.5216, 0.3132, 0.647], ["O", 0.4167, 0.4857, 0.635], ["O", 0.2893, 0.983, 0.6804], ["B", 0.4347, 0.8586, 0.7594], ["O", 0.1107, 0.8348, 0.249], ["Sm", 0.7922, 0.6648, 0.3493], ["B", 0.9737, 0.2305, 0.6047], ["O", 0.5061, 0.4668, 0.8979], ["O", 0.8693, 0.3761, 0.5377], ["O", 0.0204, 0.7271, 0.3296], ["O", 0.4867, 0.4549, 0.4183], ["O", 0.0137, 0.9614, 0.8632], ["B", 0.3116, 0.4346, 0.5032], ["O", 0.2014, 0.0719, 0.3564], ["Sm", 0.0398, 0.0887, 0.6733], ["B", 0.8674, 0.2607, 0.5157], ["B", 0.3293, 0.0877, 0.3417], ["O", 0.2002, 0.3037, 0.5062], ["O", 0.4368, 0.2158, 0.3441], ["O", 0.2903, 0.8285, 0.4335], ["O", 0.086, 0.0667, 0.585], ["O", 0.5762, 0.9573, 0.8569], ["Sm", 0.4387, 0.979, 0.6211], ["O", 0.1096, 0.1536, 0.4165], ["Sm", 0.7669, 0.1303, 0.4167], ["B", 0.2126, 0.1298, 0.4066], ["O", 0.3287, 0.4811, 0.3652], ["O", 0.7975, 0.9356, 0.6393], ["H", 0.367, 0.1208, 0.2209], ["H", 0.3186, 0.3906, 0.2348], ["H", 0.0939, 0.8835, 0.2225], ["H", 0.5421, 0.8557, 0.2208], ["H", 0.4211, 0.4461, 0.9131], ["H", 0.1738, 0.2338, 0.8663], ["H", 0.7288, 0.5764, 0.8511], ["H", 0.4928, 0.9524, 0.8441]]}, "structure_after_r2scan": {"lattice_angstrom": [[11.424, 0.0, 0.0], [-5.712, 9.894, 0.0], [0.0, 0.0, 26.012]], "sites_fractional": [["W", 0.158, 0.5916, 0.0529], ["Se", 0.8257, 0.2591, 0.9888], ["Se", 0.8243, 0.2573, 0.1176], ["W", 0.325, 0.9247, 0.0526], ["Se", 0.9909, 0.591, 0.9888], ["Se", 0.9922, 0.5921, 0.1176], ["W", 0.1569, 0.091, 0.0528], ["Se", 0.8243, 0.7574, 0.9886], ["Se", 0.825, 0.7585, 0.1172], ["W", 0.3246, 0.4253, 0.0528], ["Se", 0.9908, 0.0925, 0.9888], ["Se", 0.991, 0.091, 0.1174], ["W", 0.4911, 0.7587, 0.0526], ["Se", 0.1576, 0.4245, 0.9887], ["Se", 0.1584, 0.4254, 0.1174], ["W", 0.4919, 0.2576, 0.053], ["Se", 0.1577, 0.9243, 0.9886], ["Se", 0.1583, 0.9251, 0.1169], ["W", 0.6582, 0.5914, 0.0532], ["Se", 0.3241, 0.2574, 0.9891], ["Se", 0.3244, 0.2579, 0.1169], ["W", 0.8249, 0.9247, 0.0528], ["Se", 0.4919, 0.5923, 0.9888], ["Se", 0.491, 0.5922, 0.1168], ["W", 0.6584, 0.0918, 0.0524], ["Se", 0.3242, 0.7579, 0.9882], ["Se", 0.3242, 0.7579, 0.117], ["W", 0.8254, 0.4249, 0.0537], ["Se", 0.4916, 0.0915, 0.9882], ["Se", 0.492, 0.0906, 0.1167], ["W", 0.9911, 0.7577, 0.053], ["Se", 0.6598, 0.4249, 0.9895], ["Se", 0.6574, 0.424, 0.1177], ["W", 0.9914, 0.2583, 0.0534], ["Se", 0.6585, 0.9249, 0.9882], ["Se", 0.6585, 0.9255, 0.1165], ["Sm", 0.5248, 0.3852, 0.2668], ["O", 0.4863, 0.2062, 0.6767], ["Sm", 0.2929, 0.2944, 0.5905], ["O", 0.0552, 0.2482, 0.7488], ["O", 0.0403, 0.4156, 0.2914], ["B", 0.7442, 0.8801, 0.4259], ["O", 0.8345, 0.7137, 0.7406], ["O", 0.072, 0.6314, 0.7066], ["B", 0.1452, 0.5957, 0.8337], ["B", 0.5697, 0.9318, 0.3683], ["Sm", 0.6205, 0.564, 0.5829], ["B", 0.6856, 0.3327, 0.33], ["B", 0.6648, 0.7478, 0.5074], ["O", 0.2818, 0.0694, 0.5746], ["Sm", 0.1429, 0.4166, 0.4173], ["O", 0.0967, 0.5525, 0.3687], ["O", 0.477, 0.8742, 0.2316], ["Sm", 0.9331, 0.675, 0.6544], ["B", 0.2144, 0.7624, 0.5806], ["O", 0.7716, 0.7406, 0.6337], ["B", 0.7225, 0.8173, 0.6537], ["O", 0.1127, 0.3132, 0.6258], ["O", 0.3188, 0.7619, 0.6111], ["O", 0.9433, 0.1781, 0.2823], ["O", 0.8858, 0.1847, 0.6487], ["B", 0.6857, 0.6874, 0.2341], ["O", 0.5192, 0.3306, 0.6007], ["O", 0.8924, 0.9456, 0.7506], ["O", 0.4977, 0.008, 0.5355], ["O", 0.8534, 0.2077, 0.7893], ["O", 0.212, 0.5419, 0.7317], ["O", 0.6107, 0.7656, 0.684], ["O", 0.2771, 0.2112, 0.6807], ["O", 0.3111, 0.553, 0.4807], ["O", 0.5798, 0.4457, 0.6815], ["Sm", 0.9312, 0.0457, 0.3447], ["O", 0.4034, 0.8503, 0.7125], ["O", 0.3083, 0.1671, 0.4345], ["Sm", 0.5384, 0.3373, 0.4172], ["O", 0.346, 0.0179, 0.3279], ["B", 0.5945, 0.1231, 0.5106], ["Sm", 0.0116, 0.1257, 0.5004], ["B", 0.8096, 0.4672, 0.5466], ["Sm", 0.5327, 0.0562, 0.2808], ["O", 0.7301, 0.1617, 0.5139], ["O", 0.8059, 0.5293, 0.5907], ["B", 0.0168, 0.845, 0.2936], ["O", 0.2452, 0.7898, 0.5304], ["O", 0.0284, 0.8888, 0.7001], ["O", 0.5376, 0.5835, 0.3263], ["O", 0.6784, 0.2859, 0.2821], ["O", 0.9448, 0.2963, 0.4737], ["O", 0.9707, 0.4056, 0.7372], ["Sm", 0.4183, 0.6677, 0.2787], ["Sm", 0.1948, 0.8438, 0.7493], ["O", 0.7177, 0.8929, 0.8371], ["Sm", 0.651, 0.723, 0.7721], ["O", 0.751, 0.6924, 0.5114], ["O", 0.134, 0.9459, 0.8103], ["O", 0.9158, 0.8764, 0.293], ["B", 0.9732, 0.2868, 0.3112], ["O", 0.5917, 0.745, 0.5476], ["O", 0.724, 0.6041, 0.2465], ["B", 0.1134, 0.5361, 0.3168], ["O", 0.3957, 0.9485, 0.791], ["B", 0.4833, 0.4873, 0.6857], ["O", 0.2098, 0.6455, 0.2903], ["O", 0.7506, 0.8409, 0.3779], ["O", 0.1019, 0.9812, 0.5127], ["O", 0.3852, 0.4645, 0.2381], ["O", 0.1214, 0.6865, 0.8198], ["Sm", 0.9299, 0.0802, 0.8211], ["O", 0.4536, 0.5241, 0.7311], ["B", 0.1488, 0.028, 0.5614], ["O", 0.4319, 0.4632, 0.5307], ["O", 0.9507, 0.2659, 0.365], ["Sm", 0.4268, 0.7867, 0.4862], ["B", 0.7637, 0.6014, 0.4777], ["B", 0.4405, 0.5262, 0.3659], ["O", 0.667, 0.2609, 0.3744], ["Sm", 0.2268, 0.7922, 0.3561], ["O", 0.1707, 0.503, 0.8447], ["B", 0.3431, 0.1395, 0.6844], ["B", 0.9552, 0.2863, 0.7577], ["B", 0.0839, 0.5254, 0.7247], ["O", 0.6765, 0.4475, 0.3375], ["O", 0.6827, 0.0307, 0.3423], ["O", 0.6812, 0.5883, 0.8386], ["O", 0.6427, 0.0399, 0.639], ["B", 0.5458, 0.5238, 0.8547], ["O", 0.6309, 0.7575, 0.2278], ["B", 0.7646, 0.0585, 0.6433], ["O", 0.9397, 0.2317, 0.5598], ["O", 0.5499, 0.1817, 0.4758], ["B", 0.0665, 0.9394, 0.8494], ["O", 0.1076, 0.7585, 0.6044], ["O", 0.7777, 0.6119, 0.4278], ["Sm", 0.3079, 0.9987, 0.4876], ["O", 0.4706, 0.5682, 0.8315], ["O", 0.5715, 0.941, 0.4209], ["B", 0.919, 0.8469, 0.7325], ["O", 0.8401, 0.0086, 0.4408], ["O", 0.6476, 0.79, 0.4605], ["B", 0.6145, 0.9171, 0.8295], ["O", 0.7423, 0.4823, 0.5028], ["O", 0.4436, 0.1736, 0.2316], ["O", 0.5503, 0.8667, 0.781], ["O", 0.1602, 0.2307, 0.8409], ["O", 0.4579, 0.845, 0.3396], ["Sm", 0.2658, 0.4201, 0.7893], ["Sm", 0.3755, 0.6637, 0.6719], ["B", 0.5349, 0.3286, 0.6514], ["O", 0.4267, 0.4985, 0.6403], ["O", 0.2898, 0.0059, 0.6873], ["B", 0.4524, 0.8957, 0.7614], ["O", 0.1123, 0.8833, 0.2549], ["Sm", 0.7773, 0.6731, 0.3446], ["B", 0.9831, 0.2543, 0.6101], ["O", 0.504, 0.4186, 0.8884], ["O", 0.8719, 0.3944, 0.5435], ["O", 0.018, 0.7676, 0.3337], ["O", 0.4647, 0.4793, 0.41], ["O", 0.9899, 0.9487, 0.8816], ["B", 0.3227, 0.4521, 0.5046], ["O", 0.1882, 0.0869, 0.3556], ["Sm", 0.0385, 0.1025, 0.6809], ["B", 0.8726, 0.2808, 0.5217], ["B", 0.3199, 0.1183, 0.3378], ["O", 0.2082, 0.3233, 0.5083], ["O", 0.4147, 0.2519, 0.3368], ["O", 0.3016, 0.844, 0.4349], ["O", 0.0807, 0.079, 0.5893], ["O", 0.5746, 0.9815, 0.8623], ["Sm", 0.4356, 0.9951, 0.626], ["O", 0.1075, 0.1825, 0.4153], ["Sm", 0.758, 0.1652, 0.4198], ["B", 0.2051, 0.151, 0.4038], ["O", 0.3192, 0.5205, 0.3568], ["O", 0.8016, 0.958, 0.6456], ["H", 0.3562, 0.1195, 0.2161], ["H", 0.3089, 0.4149, 0.2157], ["H", 0.089, 0.9217, 0.2265], ["H", 0.5387, 0.8773, 0.2056], ["H", 0.412, 0.382, 0.9002], ["H", 0.1919, 0.2106, 0.8721], ["H", 0.7374, 0.5533, 0.8507], ["H", 0.4992, 0.9869, 0.8464]]}, "definitions": "The barrier for holes is the channel's valence edge less the insulator's, and that for electrons is the insulator's conduction edge less the channel's. By our own rule, the glass's valence edge passes over one filled level for every 20 anions, which in oxides usually puts it 0.2 to 0.7 eV under the highest, and with nitrogen can put it further. Its conduction edge passes over up to as many empty levels that are spread over fewer than ten atoms.", "run_times": ["r²SCAN and HSE06 on the channel in our DFT code, 2 runs (3 to 12 atoms): 24 to 45 s each on 16 vCPUs (AMD EPYC, Intel Xeon).", "melt, quench and vibrations of the glass with PET-MAD, 6 runs (115 atoms): 2,542 to 2,805 s each on 4 vCPUs (AMD EPYC).", "r²SCAN relaxation of the glass in our DFT code, 6 runs (115 atoms): 253 to 701 s each on 16 vCPUs (AMD EPYC, Intel Xeon).", "levels of the glass in our DFT code, once with HSE06 and twice with dielectric-dependent PBE0, 6 runs (115 atoms): 222 to 507 s each on 16 vCPUs (AMD EPYC, Intel Xeon).", "melt and quench of the film with PET-MAD, 16 runs (147 atoms): 1,626 to 2,981 s each on 4 vCPUs (AMD EPYC).", "relaxation of the sheet on the film with PET-MAD and D3, 16 runs (183 atoms): 457 to 768 s each on 4 vCPUs (AMD EPYC).", "r²SCAN+rVV10 relaxation of the stack in our DFT code, 16 runs (183 atoms): 88 to 187 s each on 16 vCPUs (AMD EPYC, Intel Xeon)."]}